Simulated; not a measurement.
{"formula": "K3TaF8", "space_group": "P6_3mc", "property": "band gap under pressure", "method": {"name": "r²SCAN, from cells of slightly less and more volume with the shape and atoms relaxed, at 0 K", "program": "dft", "known_error": "In our tests of r²SCAN on nine mostly stiff crystals without moments, the gap's dE/d ln V was on average 1.0 eV from the measured one and its dE/dP 7 meV per GPa, though a soft crystal's error per GPa can be many times that."}, "notes": ["The slopes leave out spin–orbit coupling, which can change them.", "The remaining notes are on the crystal's structure and ground state.", "The gap of a halide in r²SCAN is typically 25 to 35% too narrow, by our tests."], "structure": {"cell": {"a": 8.227, "c": 6.242}, "sites": [["K", "6c", 0.1542, 0.8458, 0], ["Ta", "2b", "1/3", "2/3", 0.4953], ["F", "2a", 0, 0, 0.258], ["F", "2b", "1/3", "2/3", 0.8099], ["F", "6c", 0.2008, 0.7992, 0.5733], ["F", "6c", 0.438, 0.562, 0.2889]], "relaxed_in": "r²SCAN", "starting_structure": "a measured one from the Crystallography Open Database"}, "values": {"gap_slope_with_pressure_meV_per_GPa": -66.8, "gap_slope_with_log_volume_eV": 2.18, "least_direct_gap_slope_with_log_volume_eV": 2.2, "hydrostatic_bulk_modulus_GPa": 32.7}, "ground_state": {"method": "r²SCAN", "program": "dft", "energy_above_hull_meV_per_atom": 0, "band_gap_eV": 4.4, "band_gap_with_spin_orbit_eV": 4.33, "magnetic_order": "none"}, "notes_on_the_results": {"notes": ["With 2% less and more volume (steps of 0.02 in ln V), and the shape and atoms relaxed, the pressure changes by +0.69 and −0.62 GPa, which is a bulk modulus of 32.7 GPa. Each 1% of volume changes a by 0.29% and c by 0.43%.", "The r²SCAN gap changes by −41 meV when squeezed and by +46 meV when stretched, so dE/d ln V is 2.18 eV and dE/dP is −66.8 meV per GPa.", "The gap stays direct, so the least direct gap has nearly the same slope."]}, "run_times": {"this_property": ["r²SCAN relaxation in a fixed cell, 5 runs (24 atoms, 150 k-points): from 16 s (2 steps) to 32 s (5 steps) on 16 vCPUs (AMD EPYC), summing to 1.9 min.", "r²SCAN single point with band energies, 3 runs (24 atoms, 36 k-points, bands at 29 k-points): 11 to 15 s each on 16 vCPUs (AMD EPYC), summing to 38 s.", "Together these used 41 vCPU-minutes."]}}